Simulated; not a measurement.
{"formula": "LaCoGa", "space_group": "C2/m", "property": "electric field gradients and quadrupole couplings", "method": {"name": "r²SCAN", "program": "dft", "known_error": "In our tests on 74 crystals, none a known magnet or with a U, 83 quadrupole couplings lay typically 10% from the measured ones, but small ones can be far off, and in four salts with nearly degenerate d orbitals Fe's Mössbauer splittings were mostly 1.6 to 3 times too large."}, "notes": ["The gradients are for atoms at rest. Vzz is the tensor's principal value of largest size. A coupling is the size of eQVzz/h, for the isotope's tabulated quadrupole moment Q (Stone, IAEA, INDC(NDS)-0833, 2021).", "The gradients are those of the magnetic state, whose order, uneven filling of the orbitals or slight distortion can give a site a gradient or an asymmetry that the structure's symmetry forbids. Where it makes a site's atoms differ, the largest is given. An NQR line leaves out the hyperfine field of that order, which would split it.", "The remaining notes are on the crystal's structure and ground state.", "r²SCAN puts the magnetic metals Cr, Fe and Co too low in energy beside many of their compounds, so one that has been made can seem unstable, most of all where that element is among its competing phases."], "caution": "Some of these results are doubtful; see the notes after them.", "structure": {"cell": {"a": 11.251, "b": 4.371, "c": 4.992, "beta": 102.22}, "sites": [["La", "4i", 0.1248, 0, 0.3194], ["Co", "4i", 0.1957, 0, 0.8866], ["Ga", "4i", 0.4038, 0, 0.1722]], "relaxed_in": "r²SCAN", "starting_structure": "a calculated one from the Alexandria database"}, "values": {"sites": {"La": {"Vzz_1e21_V_per_m2": 8.53, "asymmetry": 0.88, "isotope": "139La", "quadrupole_coupling_size_MHz": 42.5, "highest_NQR_line_MHz": 8.35}, "Co": {"Vzz_1e21_V_per_m2": 8.89, "asymmetry": 0.3, "isotope": "59Co", "quadrupole_coupling_size_MHz": 90.3, "highest_NQR_line_MHz": 19.2}, "Ga": {"Vzz_1e21_V_per_m2": -8.49, "asymmetry": 0.99, "isotope": "69Ga", "quadrupole_coupling_size_MHz": 35.1, "highest_NQR_line_MHz": 20.2}}}, "ground_state": {"method": "r²SCAN", "program": "dft", "energy_above_hull_meV_per_atom": 57, "magnetic_order": "antiferromagnetic", "kind_of_order_is_decided_in_this_method": false}, "notes_on_the_results": {"notes": ["By Löwdin's projections, Ga's p orbital along the axis of Vzz holds 0.88 electrons, and the two across it 0.74 each on average. These counts move charge from anions to cations, so they compare only between sites with like neighbours, and to about 0.03 electron. In our tests an imbalance of under 0.2 electron followed the gradient poorly.", "At La and Co, a coarser mesh of k-points may change the gradient by up to a quarter, or by 0.04 × 10²¹ V/m² where it is small.", "Where the asymmetry is near 1, Vzz's sign and axis say little.", "The remaining notes are on the crystal's structure and ground state.", "Learned potentials relaxed some other structures of this formula and put them higher, and DFT didn't calculate them, so one may still be lower.", "The magnetic order is undecided, since the lowest states are too close to rank with confidence. DFT often gives a metal weak moments that the real one lacks, so this one's may not be real."]}, "run_times": {"this_property": ["r²SCAN single point with electric field gradients, 2 runs (12 atoms, spin-polarised): 42 s (400 k-points) and 1.7 min (800 k-points) on 16 vCPUs (AMD EPYC).", "r²SCAN single point (12 atoms, 400 k-points, spin-polarised): 56 s on 16 vCPUs (AMD EPYC).", "Together these used 53 vCPU-minutes."]}}